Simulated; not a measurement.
{"formula": "W", "space_group": "Im-3m", "property": "relaxed structure and ground state", "method": {"name": "AM05", "program": "VASP 6.6.1", "in_general": "The crystal is relaxed with density functional theory in VASP, a plane-wave PAW code, using AM05, a GGA functional, with spin. DFT starts from a learned potential's guess (PET-MAD or PET-OMat) where that lies near the starting structure, and from the starting structure too where the guess goes far. A few collinear magnetic orders are tried wherever a moment survives, and the relaxation keeps the starting symmetry unless such an order lowers it. All this is at 0 K, for perfectly ordered crystals, without zero-point energy, spin–orbit coupling, a Hubbard U or long-range dispersion forces. VASP gives the energies, forces and stresses, and our own optimiser moves the atoms and the cell, with the stress corrected for the finite cutoff."}, "structure": {"cell": {"a": 3.147}, "sites": [["W", "2a", 0, 0, 0]], "relaxed_in": "AM05", "starting_structure": "a measured one from the Crystallography Open Database", "before_relaxation": {"space_group": "Im-3m", "cell": {"a": 3.165}, "sites": [["W", "2a", 0, 0, 0]]}}, "values": {"volume_Å3_per_atom": 15.59, "density_g_per_cm3": 19.58, "formation_energy_eV_per_atom": 0.0, "band_gap_eV": 0.0, "magnetic_order": "none"}, "measured": ["Measured at 298 K: a = 3.165 Å (Dubrovinsky and Saxena, Physics and Chemistry of Minerals, 1997; COD 9006486). The relaxed volume is 1.7% smaller."], "notes_on_the_results": {"notes": ["Relaxed W: space group Im-3m, 1 atom in the primitive cell, 15.59 Å³ per atom, 19.58 g/cm³", "Neighbours: W has 14 W (8 at 2.73 and 6 at 3.15 Å).", "Formation energy: 0.000 eV per atom, from bcc W (space group Im-3m).", "Magnetism: no moments. No lower state came from starting with parallel spins.", "Band gap (AM05): none, so it is a metal. The density of states at the Fermi level, averaged over about 0.1 eV, is 0.42 per eV per atom."]}, "run_times": {"this_calculation": ["VASP, AM05 single point, 3 runs (1 atom, light settings): from 7 s (14×14×14 k-mesh) to 11 s (14×14×14 k-mesh, spin-polarised) on 16 vCPUs, summing to 26 s.", "The learned potential PET-OMat, finite-difference Hessian to precondition DFT's relaxation, 2 runs (1 atom): 9 to 12 s each on 4 vCPUs (AMD EPYC).", "VASP, AM05 relaxation, 2 runs (1 atom, 3 steps): 19 s (20×20×20 k-mesh) and 20 s (15×15×15 k-mesh) on 16 vCPUs.", "VASP, AM05 single point with band energies (1 atom, 14×14×14 k-mesh, bands at 232 k-points): 11 s on 16 vCPUs (Intel Xeon).", "Together these used 22 vCPU-minutes."]}}